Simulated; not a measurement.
{"formula": "Li3CeSb2", "space_group": "P-3m1", "property": "infrared spectrum", "method": {"name": "r²SCAN, from the harmonic vibrations at Γ and the Born charges, with those charges from Berry phases, and with the electronic permittivity in HSE06", "program": "dft", "known_error": "In our tests of r²SCAN on 200 measured infrared and Raman lines of 41 crystals, half of the frequencies were within 1.6% and nine in ten within 7%, soft ones worst, but no intensity was compared with a measurement; none of those tests was on a magnet."}, "notes": ["In our tests HSE06's electronic permittivity was 5% below the measured one in MnO, and 7 to 25% below PBEsol+U's in four oxides.", "By symmetry, the optical modes are 2A1g + 2Eg, seen in Raman spectra alone; and 3A2u + 3Eu, seen in infrared spectra alone.", "Only a few kinds of bond are examined in naming a mode's motion, so it may also stretch others.", "The magnetic order has less symmetry than the atoms, and the modes are averaged over its domains, so any splitting that it causes is left out.", "The lines are at their harmonic, transverse frequencies. Stability away from Γ wasn't calculated. Intensities are areas, averaged over directions and for a mole of the formula as it's written. A relative one has the largest as 100, and is null where symmetry forbids the line. Brackets give the direction of the field that is absorbed. Only the main shares of the kinetic energy are given.", "The values leave out spin–orbit coupling.", "The remaining notes are on the crystal's structure and ground state.", "r²SCAN leaves the 4f electron of trivalent Ce at the Fermi level, which can make an insulator a metal. A partly filled 4f shell has several states in r²SCAN, and a calculation can end in one that is up to 0.1 eV per atom above the lowest.", "In our tests on intermetallic compounds and pnictides of trivalent Ce, HSE06 narrowed the gap in over a third, and widened it in most others. So the gap in r²SCAN can be too wide as well as too narrow.", "r²SCAN can choose the wrong magnetic order, or give one to a crystal that really has none."], "values": {"infrared_active_lines": 6, "strongest_line_cm-1": 192, "its_intensity_km_per_mol": 1064, "total_intensity_km_per_mol": 2432, "highest_polar_longitudinal_frequency_cm-1": 375, "lines": [{"frequency_cm-1": 88, "symmetry": "Eg", "relative_intensity": null, "raman_active": true, "kinetic_energy": "Sb 97%"}, {"frequency_cm-1": 103, "symmetry": "Eu (⊥ c)", "relative_intensity": 31, "raman_active": false, "kinetic_energy": "Ce 65%, Sb 32%"}, {"frequency_cm-1": 115, "symmetry": "A2u (∥ c)", "relative_intensity": 39, "raman_active": false, "kinetic_energy": "Ce 54%, Sb 37%"}, {"frequency_cm-1": 120, "symmetry": "A1g", "relative_intensity": null, "raman_active": true, "kinetic_energy": "Sb 100%"}, {"frequency_cm-1": 192, "symmetry": "Eu (⊥ c)", "relative_intensity": 100, "raman_active": false, "kinetic_energy": "Li 94%", "motion": "stretches Li–Sb"}, {"frequency_cm-1": 236, "symmetry": "A2u (∥ c)", "relative_intensity": 9, "raman_active": false, "kinetic_energy": "Li 91%", "motion": "stretches Li–Sb"}, {"frequency_cm-1": 280, "symmetry": "A1g", "relative_intensity": null, "raman_active": true, "kinetic_energy": "Li 100%", "motion": "stretches Li–Sb"}, {"frequency_cm-1": 296, "symmetry": "A2u (∥ c)", "relative_intensity": 42, "raman_active": false, "kinetic_energy": "Li 95%", "motion": "stretches Li–Sb"}, {"frequency_cm-1": 356, "symmetry": "Eg", "relative_intensity": null, "raman_active": true, "kinetic_energy": "Li 97%", "motion": "stretches Li–Sb"}, {"frequency_cm-1": 373, "symmetry": "Eu (⊥ c)", "relative_intensity": 7, "raman_active": false, "kinetic_energy": "Li 98%", "motion": "stretches Li–Sb"}]}, "structure": {"cell": {"a": 4.619, "c": 7.419}, "sites": [["Li", "1a", 0, 0, 0], ["Li", "2d", "1/3", "2/3", 0.1426], ["Ce", "1b", 0, 0, 0.5], ["Sb", "2d", "1/3", "2/3", 0.7562]], "relaxed_in": "r²SCAN", "starting_structure": "a calculated one from the Materials Project"}, "ground_state": {"method": "r²SCAN", "program": "dft", "energy_above_hull_meV_per_atom": 0, "magnetic_order": "antiferromagnetic"}, "notes_on_the_results": {"notes": ["The Born charges, as means over directions and each element's atoms, are 1.05 for Li, 3.70 for Ce and −3.43 for Sb. A line's dipole needn't follow from the mean Born charges, since their principal values run from 0.70 to 1.68 for Li."]}, "run_times": {"this_property": ["r²SCAN finite-difference Γ-point phonons with their ground state (12 atoms, 144 k-points, spin-polarised): 23 min on 16 vCPUs (AMD EPYC).", "r²SCAN single point with Berry-phase polarisation, 13 runs (12 atoms, 200 k-points, spin-polarised): 69 s to 3.5 min each on 16 vCPUs (AMD EPYC), summing to 31 min.", "HSE06 single point (12 atoms, 32 k-points, spin-polarised): 7.6 min on 16 vCPUs (AMD EPYC).", "HSE06 DFPT permittivity and Born charges with their ground state (12 atoms, 32 k-points, 600-point non-uniform k-mesh for the field's response in a reduced basis, 12-point k-mesh for the exact exchange in that response, spin-polarised): 72 min on 32 vCPUs (Intel Xeon).", "Together these used 55 vCPU-hours."]}}